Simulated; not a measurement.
{"formula": "Hf2RuSi2", "space_group": "Immm", "property": "orbital make-up of the electronic states", "method": {"name": "r²SCAN, with Löwdin's projections of the states", "program": "our DFT code", "known_error": "In our tests on 61 crystals, our DFT code and VASP agreed within 0.05 eV on a centre and 1 point on a share nine times in ten, but another choice of orbitals often changes a share by 10 to 60% of itself, and typically moves a centre by 0.1 eV, or by 0.3 for an early metal's d and 0.7 for a metal's p."}, "notes": ["Our DFT code projects the states on free atoms' orbitals, made orthogonal by Löwdin's method, and our own script averages over energy, so counts and shares are approximate.", "A shell's centre is the mean energy of the middle 80% of its filled states, over all its element's atoms, and its marks are the means around their 10% and 90% points. Its count includes its share of the bonds, so a formally empty shell has one too.", "Energies are from the Fermi level, and states are counted down to −12 eV, or −17 for Hf 5d and Si 3p. A shell may have gaps between its marks, so its centre is a mean and needn't be a level. Weight in a distant band can pull a mark far out, and the centre too.", "Densities of states are of both spins, and are converged to about 5%, except beside narrow peaks and in dips. Those at the Fermi level are averaged over about 0.1 eV, so beside a steep edge they take in its tail.", "The rest of the states lies in shells that aren't named, such as most elements' outer s, or in no orbital, as between the atoms. Most metals' empty p shells aren't projected on, so their neighbours' counts and shares take in part of that weight.", "These states are calculated without spin–orbit coupling, which would split Hf 5d."], "caution": "The crystal's structure or ground state is in some doubt; see the notes after the results.", "values": {"filled_shells": {"Hf 5d": {"electrons_per_atom": 3.1, "centre_eV": -2.48, "lower_mark_eV": -6.8, "upper_mark_eV": -0.5}, "Ru 4d": {"electrons_per_atom": 7.4, "centre_eV": -2.91, "lower_mark_eV": -5.5, "upper_mark_eV": -1.0}, "Si 3p": {"electrons_per_atom": 2.9, "centre_eV": -3.98, "lower_mark_eV": -7.5, "upper_mark_eV": -1.3}}, "states_at_the_fermi_level_per_eV_per_atom": 0.44, "mean_states_per_eV_per_atom_in_ranges_from_the_fermi_level": {"−1.5 to 0 eV": 0.6, "−0.3 to 0 eV": 0.45, "0 to 0.3 eV": 0.46, "0 to 1.5 eV": 0.49}, "shares_at_the_fermi_level_percent": {"Hf 5d": 53, "Ru 4d": 31, "Si 3p": 9, "the rest": 6}, "states_at_the_fermi_level_per_eV_per_atom_of_its_element": {"Hf 5d": 0.59, "Ru 4d": 0.7, "Si 3p": 0.11}}, "structure": {"cell": {"a": 3.818, "b": 5.228, "c": 8.121}, "sites": [["Hf", "4i", 0, 0, 0.2934], ["Ru", "2b", 0, 0.5, 0.5], ["Si", "4g", 0, 0.2722, 0]], "relaxed_in": "r²SCAN", "starting_structure": "a calculated one from the Alexandria database"}, "ground_state": {"method": "r²SCAN", "program": "our DFT code", "energy_above_hull_meV_per_atom": 38, "magnetic_order": "none"}, "notes_on_the_results": {"notes": ["Within 1.5 eV of the Fermi level the density of states, per eV and atom and averaged over about 0.1 eV, is highest (0.76) at −1.10 eV. Within 1.5 eV of the Fermi level it is lowest (0.34) at +1.40 eV.", "The remaining notes are on the crystal's structure and ground state.", "Another structure of this formula, one from OQMD in space group P4/mbm, lies 23 meV per atom below the crystal."]}, "run_times": {"this_property": ["Our DFT code, r²SCAN single point with density of states (5 atoms, 12×12×12 k-mesh, 21×21×21 k-mesh for the density of states): 47 s on 16 vCPUs (Intel Xeon)."]}}